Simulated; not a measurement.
{"formula": "BaLaMn2O6", "space_group": "P4/mmm", "property": "electric field gradients and quadrupole couplings", "method": {"name": "r²SCAN+U (U = 1.7 eV on Mn)", "program": "dft", "known_error": "In our tests on 74 crystals, none a known magnet or with a U, 83 quadrupole couplings lay typically 10% from the measured ones, but small ones can be far off, and in four salts with nearly degenerate d orbitals Fe's Mössbauer splittings were mostly 1.6 to 3 times too large."}, "notes": ["The gradients are those of the magnetic state, whose order, uneven filling of the orbitals or slight distortion can give a site a gradient or an asymmetry that the structure's symmetry forbids.", "The remaining notes are on the crystal's structure and ground state.", "r²SCAN+U can choose the wrong magnetic order, or give one to a crystal that really has none."], "caution": "Some of these results are doubtful; see the notes after them.", "values": {"sites": null}, "structure": {"cell": {"a": 3.914, "c": 7.815}, "sites": [["Ba", "1a", 0, 0, 0], ["La", "1b", 0, 0, 0.5], ["Mn", "2h", 0.5, 0.5, 0.252], ["O", "1c", 0.5, 0.5, 0], ["O", "1d", 0.5, 0.5, 0.5], ["O", "4i", 0, 0.5, 0.2691]], "relaxed_in": "r²SCAN+U (U = 1.7 eV on Mn)", "starting_structure": "a calculated one from the Materials Project"}, "ground_state": {"method": "r²SCAN+U", "program": "dft", "energy_above_hull_meV_per_atom": 0, "magnetic_order": "ferromagnetic"}, "notes_on_the_results": {"notes": ["The gradients are for atoms at rest. Vzz is the tensor's principal value of largest size, in 10²¹ V/m², and η its asymmetry. C_Q is the size of eQVzz/h, for ⁵⁵Mn, which has spin 5/2 and Q = +330 mb (Stone, IAEA, INDC(NDS)-0833, 2021). A site's number counts its element's sites in the structure's order. None is given as a value, since a gradient at Mn didn't settle.", "The gradient at Mn didn't settle, since its Vzz of about −0.42 changes by 0.28 on a coarser mesh of k-points.", "Vzz at other sites: Ba +3.64, La −1.49, O1 +11.2, O2 +9.70, O3 +9.91.", "At another element's site that isn't called unsure, a coarser mesh of k-points may change the gradient by up to a quarter, or by 0.04 × 10²¹ V/m² where it is small.", "The remaining notes are on the crystal's structure and ground state.", "The Mn ions lie on a symmetry axis and, by a rough count from the net moment, may have their d level partly filled, and no run started from a Jahn–Teller distortion that alternates from ion to ion. So r²SCAN+U could have missed a gap that needs such a distortion, or an order of the orbitals or charges.", "The electrons with a U may settle in several states, and this is the lowest that a search found in this cell.", "The crystal comes out as a metal with its U, which suits insulators: a U favours moments, and an order of charges or orbitals that would open a gap can be missed."]}, "run_times": {"this_property": ["r²SCAN+U single point with electric field gradients, 2 runs (10 atoms, spin-polarised): 27 s (1,536 k-points) and 60 s (3,150 k-points) on 16 vCPUs (AMD EPYC)."]}}